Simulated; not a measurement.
{"formula": "BaCaAl4O8", "space_group": "P-31m", "property": "electric field gradients and quadrupole couplings", "method": {"name": "r²SCAN", "program": "dft", "known_error": "In our tests on 74 crystals, 83 quadrupole couplings of various elements lay typically 10% from the measured ones, and within 25% four times in five, though small ones can be far off."}, "notes": ["The gradients are for atoms at rest. Vzz is the tensor's principal value of largest size. A coupling is the size of eQVzz/h, for the isotope's tabulated quadrupole moment Q (Stone, IAEA, INDC(NDS)-0833, 2021). A site's number counts its element's sites in the structure's order.", "The remaining notes are on the crystal's structure and ground state.", "The gap in r²SCAN is typically 20 to 30% too narrow, by our tests."], "caution": "Some of these results are doubtful; see the notes after them.", "structure": {"cell": {"a": 5.226, "c": 7.551}, "sites": [["Ba", "1a", 0, 0, 0], ["Ca", "1b", 0, 0, 0.5], ["Al", "4h", "1/3", "2/3", 0.232], ["O", "2c", "1/3", "2/3", 0], ["O", "6k", 0.354, 0, 0.2995]], "relaxed_in": "r²SCAN", "starting_structure": "a calculated one from the Open Quantum Materials Database"}, "values": {"sites": {"Ba": {"Vzz_1e21_V_per_m2": -0.102, "asymmetry": 0.0, "isotope": "137Ba", "quadrupole_coupling_size_MHz": 0.582, "highest_NQR_line_MHz": 0.291}, "Ca": {"Vzz_1e21_V_per_m2": -1.58, "asymmetry": 0.0, "isotope": "43Ca", "quadrupole_coupling_size_MHz": 1.56, "highest_NQR_line_MHz": 0.335}, "Al": {"Vzz_1e21_V_per_m2": 0.5, "asymmetry": 0.0, "Vzz_axis": "along c (towards a neighbouring O)", "isotope": "27Al", "quadrupole_coupling_size_MHz": 1.79, "highest_NQR_line_MHz": 0.537}, "O1": {"Vzz_1e21_V_per_m2": 4.0, "asymmetry": 0.0, "isotope": "17O", "quadrupole_coupling_size_MHz": 2.47, "highest_NQR_line_MHz": 0.742}, "O2": {"Vzz_1e21_V_per_m2": 2.78, "asymmetry": 0.9, "isotope": "17O", "quadrupole_coupling_size_MHz": 1.72, "highest_NQR_line_MHz": 0.462}}}, "ground_state": {"method": "r²SCAN", "program": "dft", "energy_above_hull_meV_per_atom": 0, "magnetic_order": "none"}, "notes_on_the_results": {"notes": ["By Löwdin's projections, Al's p orbital along the axis of Vzz holds 0.40 electrons, and the two across it 0.42 each on average. These counts move charge from anions to cations, so they compare only between sites with like neighbours, and to about 0.03 electron. In our tests an imbalance of under 0.2 electron followed the gradient poorly.", "Where the asymmetry is near 1, Vzz's sign and axis say little."]}, "run_times": {"this_property": ["r²SCAN single point with electric field gradients (14 atoms, 245 k-points): 10 s on 4 vCPUs (AMD EPYC).", "r²SCAN single point (14 atoms, 245 k-points): 11 s on 4 vCPUs (AMD EPYC).", "Together these used 84 vCPU-seconds."]}}